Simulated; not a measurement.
{"material": "amorphous Ga₆₆Mg₁₉Zn₁₀In₅ oxide", "family": "amorphous oxide semiconductors", "design": {"base": "Ga", "second": "In", "second_percent": 5, "third": "Zn", "third_percent": 10, "fourth": "Mg", "fourth_percent": 19}, "nominal_atomic_percent": {"Ga": 28.03, "In": 2.12, "Mg": 8.07, "O": 57.54, "Zn": 4.25}, "method": "The learned potential PET-MAD-S 1.6 cooled 6 melts of about 99 atoms (starting temperature 3000 to 3500 K) at 66 to 77 K/ps, with its pressure corrected to DFT's, to 45% of their starting temperature, and then to 300 K in a few ps. r²SCAN+rVV10 then relaxed each glass's atoms and volume at 0 K. Springs kept the hot anions from pairing. So fast a quench leaves more disorder than a real glass has, and the composition may really crystallise or unmix. VASP then calculated the cells in r²SCAN+rVV10 at one k-point, without spin. A cell counts as relaxed if no force is over 0.15 eV/Å. A learned potential proposes how the ions follow a strain or a field, and directions in which it slides are pinned. That can leave one cell's modulus a fifth too high. The moduli are Voigt's averages, an upper bound. Neighbours are counted within 1.32 times the cation's usual distance to its three nearest anions, and their means are over the cations. The mean bond length averages each kind of bond's median. The formation energy is from the elements' crystals and molecules, whose runs had their own cutoff and k-meshes, with no correction. The electrons' responses are plain r²SCAN's. The spectrum is of independent electrons on a finer mesh, with the empty bands raised by HSE06's shift. Tauc's line is fitted where α is 30,000 to 200,000 per cm, and no gap is given where it ends well below the cells' lowest transitions. The index is at 633 nm, from ε∞ in a finite field, with that spectrum's dispersion.", "check_against_measurements": {"summary": "Against measurements on dense films and bulk glasses of oxides and oxynitrides, this method's mean error, and its root-mean-square error in a change, were: density 1% low and 5% (45 cases); Young's modulus 18% low and 21% (29 cases); index 1% high and 3% (34 cases); dielectric constant κ 3% low and 37% (76 cases); Tauc gap 13% low and 23% (31 cases, and 1 with no value). Over amorphous materials of all sorts, they were 1% high and 2% for 50 bond lengths, and 1% high and 13% for 53 coordination numbers. No formation energy or thermal conductivity was compared.", "properties": {"density": {"bar": "met", "least_change_taken_as_resolved": "12%"}, "Young's modulus": {"bar": "missed, with an error in a change of 21% (23% among films), against a bar of 11% and 64% for predicting no change", "least_change_taken_as_resolved": "26%"}, "refractive index": {"bar": "missed, with an error in a change of 4.1% among films, against a bar of 3.5% and 19% for predicting no change", "least_change_taken_as_resolved": "7%"}, "dielectric constant κ": {"bar": "missed, with an error in a change of 37% (45% among films), against a bar of 15% and 90% for predicting no change", "least_change_taken_as_resolved": "57%"}, "mean bond length": {"bar": "missed, with an error in a change of 2.7% among films, against a bar of 2% and 22% for predicting no change", "least_change_taken_as_resolved": "4%"}, "mean coordination number": {"bar": "missed, with an error in a change of 13% (15% among films), against a bar of 10% and 69% for predicting no change", "least_change_taken_as_resolved": "17%"}}}, "density_g_per_cm3": {"mean": 5.062, "standard_error": 0.044, "cells": 6}, "youngs_modulus_gpa": {"mean": 115.642, "standard_error": 4.451, "cells": 6}, "refractive_index": {"mean": 1.879, "standard_error": 0.008, "cells": 4}, "static_dielectric_constant": {"mean": 11.884, "standard_error": 0.508, "cells": 4}, "mean_coordination": {"mean": 4.66, "standard_error": 0.037, "cells": 6}, "mean_bond_length_angstrom": {"mean": 1.945, "standard_error": 0.004, "cells": 6}, "formation_energy_ev_per_atom": {"mean": -2.108, "standard_error": 0.006, "cells": 6}, "reuss_lower_bound_on_youngs_modulus_gpa": 105.92, "neighbours": {"Ga": {"O": {"number": 4.515, "median_distance_angstrom": 1.886}}, "In": {"O": {"number": 5.462, "median_distance_angstrom": 2.147}}, "Mg": {"O": {"number": 5.167, "median_distance_angstrom": 2.045}}, "O": {"Ga": {"number": 2.198, "median_distance_angstrom": 1.886}, "In": {"number": 0.207, "median_distance_angstrom": 2.147}, "Mg": {"number": 0.723, "median_distance_angstrom": 2.045}, "Zn": {"number": 0.309, "median_distance_angstrom": 1.999}}, "Zn": {"O": {"number": 4.24, "median_distance_angstrom": 1.999}}}, "notes_on_the_results": {"remarks": ["HSE06's highest filled and lowest empty levels at Γ, which may be a defect's, lie 3.43, 3.55, 3.46, 3.47 eV apart in the cells. It puts the six levels on each side of the gap 1.22 eV further apart, on average, than r²SCAN does.", "No Tauc gap is given, since the fitted line ends below the cells' lowest transitions.", "The cells' own indices are 1.881, 1.858, 1.879, 1.897, and those cells' mean density is 5.030 g/cm³."]}, "run_times": ["melt and quench on the learned potential PET-MAD-S 1.6 (with VASP's single points, to correct its pressure), 6 runs (99 to 101 atoms): 1,807 to 3,764 s each on 16 vCPUs (AMD EPYC, Intel Xeon).", "r²SCAN+rVV10 relaxation in VASP, 6 runs (99 to 101 atoms): 641 to 3,302 s each on 16 vCPUs (AMD EPYC, Intel Xeon).", "r²SCAN response to a field in VASP, 4 runs (99 to 101 atoms): 2,350 to 2,851 s each on 16 vCPUs (AMD EPYC).", "r²SCAN+rVV10 force constants in VASP, 4 runs (99 to 101 atoms): 1,306 to 1,602 s each on 16 vCPUs (AMD EPYC).", "r²SCAN+rVV10 elastic constants in VASP, 6 runs (99 to 101 atoms): 1,665 to 3,200 s each on 16 vCPUs (AMD EPYC, Intel Xeon).", "HSE06 levels in VASP, 4 runs (99 to 101 atoms): 309 to 505 s each on 16 vCPUs (AMD EPYC).", "r²SCAN optical spectrum in VASP, 4 runs (99 to 101 atoms): 1,723 to 2,772 s each on 16 vCPUs (AMD EPYC, Intel Xeon)."]}